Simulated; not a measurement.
{"property": "hyperfine couplings of a paramagnetic defect, as ESR and ENDOR would see them", "host": "β-Si₃N₄", "formula": "Si3N4", "defect": "Al on a site of Si next to Mg on a site of Si", "symbol": "Al_Si–Mg_Si", "charge": 0, "spin_S": "1/2", "method": "Every coupling is calculated by DFT, and not measured, in the plane-wave PAW program VASP 6.6.1 (a patched build), with the tensors as in Szász, Hornos, Marsman and Gali (Phys. Rev. B 88, 075202). Each is under its method's name: the screened hybrid HSE06; DD-PBE0, an unscreened hybrid with a share of 1/ε∞ = 0.248 of exact exchange (with ε∞ from r²SCAN in our DFT code); the meta-GGA r²SCAN; or the GGA PBEsol. With less exact exchange a trapped carrier tends to spread further. The cell has 168 sites, on r²SCAN's lattice from our DFT code, with the Γ point alone, a cutoff of 405 eV and the PAW files Al_GW, Mg_pv, N and Si_GW. The starting structure and the spin came from an earlier search over sites, shapes and spins, in r²SCAN and HSE06 in our DFT code. HSE06 relaxed it at that spin, aiming at forces under 0.05 eV/Å. Each method was then made self-consistent at that one structure and spin, from HSE06's orbitals. The contact term includes VASP's perturbative term for the core's polarisation at N, which VASP finds with a GGA's potential in every method. It leaves out the frozen core's polarisation at Al, Mg and Si. The calculation is scalar-relativistic, with no spin–orbit coupling, and so has no g shift and no orbital term. It has no vibrations either. Nuclear spins, moments and abundances are from EasySpin's table, after Stone (IAEA INDC(NDS)-0658 and 0650).", "lab_check": "For nuclei other than transition-metal guests' own, the method passed its check against 73 measured couplings of 45 centres: HSE06's median error in a coupling's size was 7%, with 65 within 30%. DD-PBE0's was 7%, r²SCAN's 10% and PBEsol's 19%. HSE06's median error in 16 measured quadrupole couplings' sizes was 8%, and 58 of 71 centres had the point group of their source's model. Signs weren't checked, and many of the measured values were read from abstracts or from others' tables. Another 8 measured centres have no finished calculation.", "known_error": "In tests in HSE06 on a few centres, the largest coupling of the atom with the most spin changed by up to 7% in a cell twice as large (5 centres, in SiC, AlN, Si₃N₄ and HfO₂), by up to 3% with a higher cutoff and finer grids (9 centres), and by under 1% when relaxed further (10). In the first two of those tests, weaker couplings changed by up to 11% and 6%. All of those were at the Γ point. For five more centres in smaller cells of InGaZnO₄, In₂O₃ and ZnO, three of them at a mean-value point, the higher cutoff and finer grids changed none by over 4%. In narrower gaps the spin reaches further, and the errors are larger: for Se⁺ in Si, in PBEsol, 512 sites on a mesh changed the nearest Si's coupling by about 20%, and a weaker one by over a factor of two. Each PAW file was tested on a few small radicals or free ions, against all-electron X2C in PySCF in the same functional, with the coupling's operator by our own code. Each isotope below has VASP's error in a for the worst test with s-like spin, and for the worst with pure p or d spin, whose a comes from polarisation alone, where there was such a test. Those errors are percentages of the all-electron HSE06 value, and a positive one lies on the side away from zero. With p or d spin, much of r²SCAN's and PBEsol's difference from HSE06 in a is this error in the core's treatment, so b and the atoms' spins compare the functionals more fairly. The field gradients weren't tested in that way. Quadrupole couplings of B, Zn, Ga, Ge and In may be somewhat off. Searching 61 defects again, with three times the random moves, found a lower state at 7 of their 183 stable charges (4%).", "definitions": "Couplings are for H = S·A·I, with the state's whole spin S, and include the sign of the isotope's magnetic moment. The isotropic part a is the contact term. The axial part b is half of the dipolar principal value of largest size, so an axial tensor has a + 2b along its axis and a − b across it. At g = 2, 28.0 MHz splits a line by 1 mT. Vzz is the electric field gradient's principal value of largest size, and η is |Vxx − Vyy|/|Vzz|. In the methods other than HSE06, b and Vzz are from the principal values whose axes lie nearest to HSE06's. An atom's spin is the net spin, in electrons, of all the space that is nearer to it than to any other atom, so a vacancy's is shared among its neighbours. The parts by angular momentum are those within its PAW sphere, which misses much of a diffuse orbital and can take in some of a neighbour's. Places are in Å from the defect's middle. They and the axes are in the Cartesian frame of the primitive cell below. A small v is a vacancy.", "notes": ["The quadrupole coupling of Al may be somewhat too small, through its PAW file."], "structure_in_HSE06": {"in_words": "One Al lies on a 4-fold site of Si, with 4 N at 1.79 to 1.96 Å. One Mg lies on a 4-fold site of Si, with 4 N at 1.91 to 2.05 Å. Those two atoms are 2.96 Å apart. Of the host's other atoms, these have drawn together: N–N from 2.91 to 1.56 Å.", "atoms_as_element_x_y_z_spin": ["Al -0.54 1.38 0.05 0.00", "Mg 0.54 -1.38 -0.05 0.00", "N -0.65 2.39 1.53 0.00", "N -0.46 2.27 -1.53 0.00", "N -1.88 0.16 -0.03 0.00", "N -0.22 -2.06 -1.67 0.04", "N -0.21 -2.13 1.56 0.03", "N 1.00 0.41 0.78 0.01", "N 2.42 -2.21 -0.03 0.71"]}, "spin_on_all_atoms_by_element": {"HSE06": {"Al": 0.0, "Mg": 0.0, "N": 1.01, "Si": -0.01}, "DD-PBE0": {"Al": 0.0, "Mg": 0.0, "N": 1.01, "Si": -0.01}, "r²SCAN": {"Al": 0.0, "Mg": 0.0, "N": 1.03, "Si": -0.02}, "PBEsol": {"Al": 0.0, "Mg": 0.0, "N": 1.01, "Si": 0.0}}, "isotopes": {"²⁵Mg": {"I": "5/2", "γ/2π_MHz/T": -2.608, "Q_barn": 0.199, "natural_abundance_percent": 10.0, "tests_on_radicals": {"with s-like spin": {"all_electron_a_in_HSE06_MHz": -177, "VASP's_error_percent": {"HSE06": 0, "r²SCAN": -6, "PBEsol": 0}}, "VASP's_error_in_b_in_HSE06_percent": 1}}, "²⁷Al": {"I": "5/2", "γ/2π_MHz/T": 11.103, "Q_barn": 0.1466, "natural_abundance_percent": 100.0, "tests_on_radicals": {"with s-like spin": {"all_electron_a_in_HSE06_MHz": 640, "VASP's_error_percent": {"HSE06": -1, "r²SCAN": -5, "PBEsol": 0}}, "with pure p spin": {"all_electron_a_in_HSE06_MHz": -118, "VASP's_error_percent": {"HSE06": 4, "r²SCAN": 11, "PBEsol": -4}}, "VASP's_error_in_b_in_HSE06_percent": 0}}, "¹⁴N": {"I": "1", "γ/2π_MHz/T": 3.078, "Q_barn": 0.02044, "natural_abundance_percent": 99.632, "tests_on_radicals": {"with s-like spin": {"all_electron_a_in_HSE06_MHz": 127, "VASP's_error_percent": {"HSE06": 2, "r²SCAN": 13, "PBEsol": 5}}, "with pure p spin": {"all_electron_a_in_HSE06_MHz": 26.2, "VASP's_error_percent": {"HSE06": 6, "r²SCAN": 67, "PBEsol": 22}}, "VASP's_error_in_b_in_HSE06_percent": 3}}, "²⁹Si": {"I": "1/2", "γ/2π_MHz/T": -8.465, "natural_abundance_percent": 4.6832, "tests_on_radicals": {"with s-like spin": {"all_electron_a_in_HSE06_MHz": -416, "VASP's_error_percent": {"HSE06": 1, "r²SCAN": -5, "PBEsol": 2}}, "with pure p spin": {"all_electron_a_in_HSE06_MHz": -145, "VASP's_error_percent": {"HSE06": 3, "r²SCAN": -15, "PBEsol": 8}}, "VASP's_error_in_b_in_HSE06_percent": -1}}}, "about_the_shells": "No symmetry was imposed on the runs. The approximate point group has those of the crystal's operations that keep the nearby atoms within 0.07 Å (0.2 Å in a flexible network, if its bonds match), and the main spins and their couplings within 15%, in HSE06 or on a mesh if one was run. Spins and tensors are averaged over it, since the supercell and its k-point often have less symmetry than the defect. Where they split like nuclei by more than that, the group found is too low. A shell is the nuclei of one element that lie about as far from the defect's middle and whose principal values match within about 5% of the largest, by symmetry or by chance. Its values are their mean, and its place, neighbours and axis are those of one of them. Only the defect's own atoms, those with the most spin and the most strongly coupled are given, and none that lies nearly as close to the defect's image in the next cell. The values are for one frozen structure, whose spin can be gathered on fewer atoms than ESR finds. A real centre that hops or tunnels between like distortions shows their average, and one on another of the host's sites may differ.", "approximate_point_group": "C1", "shells": [{"nucleus": "²⁵Mg", "count": 1, "role": "the defect's own", "place_Å": "0.54 -1.38 -0.05", "from_the_nearest_atom_with_the_most_spin_Å": 2.05, "neighbours": "4 N at 1.91 to 2.05 Å", "spin_on_each_atom": {"HSE06": -0.003, "DD-PBE0": -0.003, "r²SCAN": -0.004, "PBEsol": -0.002}, "spin_in_its_sphere_in_HSE06": {"s": -0.001, "p": -0.002}, "isotropic_a_MHz": {"HSE06": 2.79, "DD-PBE0": 2.79, "r²SCAN": 2.27, "PBEsol": 1.63}, "axial_b_MHz": {"HSE06": -0.23, "DD-PBE0": -0.24, "r²SCAN": -0.13, "PBEsol": -0.1}, "principal_values_in_HSE06_MHz": [3.07, 2.97, 2.33], "axis_of_b_in_HSE06": "0.89 -0.44 0.08", "quadrupole_coupling_eQVzz/h_MHz": {"HSE06": -17.6, "DD-PBE0": -17.5, "r²SCAN": -16.7, "PBEsol": -15.2}, "η_in_HSE06": 0.49}, {"nucleus": "²⁷Al", "count": 1, "role": "the defect's own", "place_Å": "-0.54 1.38 0.05", "from_the_nearest_atom_with_the_most_spin_Å": 4.65, "neighbours": "4 N at 1.79 to 1.96 Å", "spin_on_each_atom": {"HSE06": 0.0, "DD-PBE0": 0.0, "r²SCAN": -0.001, "PBEsol": 0.0}, "isotropic_a_MHz": {"HSE06": -0.57, "DD-PBE0": -0.52, "r²SCAN": -1.38, "PBEsol": -1.54}, "axial_b_MHz": {"HSE06": 0.21, "DD-PBE0": 0.22, "r²SCAN": 0.15, "PBEsol": 0.1}, "principal_values_in_HSE06_MHz": [-0.81, -0.77, -0.14], "axis_of_b_in_HSE06": "-0.67 0.74 -0.01", "quadrupole_coupling_eQVzz/h_MHz": {"HSE06": 10.6, "DD-PBE0": 10.6, "r²SCAN": 9.93, "PBEsol": 9.8}, "η_in_HSE06": 0.63}, {"nucleus": "¹⁴N", "count": 1, "role": "the one with the most spin in HSE06", "place_Å": "2.42 -2.21 -0.03", "neighbours": "2 Si at 1.73 Å and 1 Mg at 2.05 Å", "spin_on_each_atom": {"HSE06": 0.709, "DD-PBE0": 0.716, "r²SCAN": 0.516, "PBEsol": 0.371}, "spin_in_its_sphere_in_HSE06": {"s": 0.017, "p": 0.461}, "isotropic_a_MHz": {"HSE06": 21.8, "DD-PBE0": 21.2, "r²SCAN": 29.6, "PBEsol": 8.35}, "core's_part_of_a_in_HSE06_MHz": -33.4, "axial_b_MHz": {"HSE06": 33.7, "DD-PBE0": 34.1, "r²SCAN": 25.2, "PBEsol": 17.3}, "principal_values_in_HSE06_MHz": [89.3, -12.1, -11.9], "axis_of_b_in_HSE06": "0.60 0.80 -0.02", "quadrupole_coupling_eQVzz/h_MHz": {"HSE06": 4.37, "DD-PBE0": 4.44, "r²SCAN": 2.72, "PBEsol": 1.44}, "η_in_HSE06": 0.67}, {"nucleus": "²⁹Si", "count": 2, "place_Å": "3.17 -2.65 1.46", "from_the_nearest_atom_with_the_most_spin_Å": 1.73, "neighbours": "4 N at 1.72 to 1.74 Å", "spin_on_each_atom": {"HSE06": -0.002, "DD-PBE0": -0.002, "r²SCAN": -0.004, "PBEsol": 0.001}, "spin_in_its_sphere_in_HSE06": {"s": -0.003, "p": -0.008, "d": 0.005}, "isotropic_a_MHz": {"HSE06": 27.3, "DD-PBE0": 27.4, "r²SCAN": 21.6, "PBEsol": 14.0}, "axial_b_MHz": {"HSE06": 0.3, "DD-PBE0": 0.3, "r²SCAN": 0.22, "PBEsol": 0.07}, "principal_values_in_HSE06_MHz": [27.9, 27.1, 26.8], "axis_of_b_in_HSE06": "0.79 0.61 -0.03"}, {"nucleus": "¹⁴N", "count": 1, "place_Å": "-0.21 -2.13 1.56", "from_the_nearest_atom_with_the_most_spin_Å": 3.07, "neighbours": "2 Si at 1.63 to 1.66 Å and 1 Mg at 1.92 Å", "spin_on_each_atom": {"HSE06": 0.031, "DD-PBE0": 0.03, "r²SCAN": 0.043, "PBEsol": 0.043}, "spin_in_its_sphere_in_HSE06": {"s": 0.001, "p": 0.022}, "isotropic_a_MHz": {"HSE06": 2.64, "DD-PBE0": 2.62, "r²SCAN": 3.83, "PBEsol": 2.38}, "core's_part_of_a_in_HSE06_MHz": -1.6, "axial_b_MHz": {"HSE06": 1.72, "DD-PBE0": 1.68, "r²SCAN": 2.28, "PBEsol": 2.11}, "principal_values_in_HSE06_MHz": [6.07, 0.97, 0.88], "axis_of_b_in_HSE06": "0.70 -0.53 -0.48", "quadrupole_coupling_eQVzz/h_MHz": {"HSE06": 1.37, "DD-PBE0": 1.38, "r²SCAN": 1.29, "PBEsol": 1.23}, "η_in_HSE06": 0.65}, {"nucleus": "¹⁴N", "count": 1, "place_Å": "4.71 -1.95 -1.50", "from_the_nearest_atom_with_the_most_spin_Å": 2.74, "neighbours": "3 Si at 1.72 to 1.73 Å", "spin_on_each_atom": {"HSE06": 0.037, "DD-PBE0": 0.037, "r²SCAN": 0.036, "PBEsol": 0.033}, "spin_in_its_sphere_in_HSE06": {"s": 0.001, "p": 0.027}, "isotropic_a_MHz": {"HSE06": 1.4, "DD-PBE0": 1.42, "r²SCAN": 1.74, "PBEsol": 0.55}, "core's_part_of_a_in_HSE06_MHz": -2.06, "axial_b_MHz": {"HSE06": 2.25, "DD-PBE0": 2.24, "r²SCAN": 2.14, "PBEsol": 1.76}, "principal_values_in_HSE06_MHz": [5.89, -0.86, -0.84], "axis_of_b_in_HSE06": "-0.56 -0.06 0.83", "quadrupole_coupling_eQVzz/h_MHz": {"HSE06": -2.16, "DD-PBE0": -2.17, "r²SCAN": -2.11, "PBEsol": -1.98}, "η_in_HSE06": 0.1}, {"nucleus": "¹⁴N", "count": 1, "place_Å": "-0.22 -2.06 -1.67", "from_the_nearest_atom_with_the_most_spin_Å": 3.11, "neighbours": "2 Si at 1.65 to 1.66 Å and 1 Mg at 1.91 Å", "spin_on_each_atom": {"HSE06": 0.036, "DD-PBE0": 0.035, "r²SCAN": 0.067, "PBEsol": 0.073}, "spin_in_its_sphere_in_HSE06": {"s": 0.001, "p": 0.026}, "isotropic_a_MHz": {"HSE06": 1.82, "DD-PBE0": 1.81, "r²SCAN": 3.79, "PBEsol": 1.71}, "core's_part_of_a_in_HSE06_MHz": -1.89, "axial_b_MHz": {"HSE06": 1.97, "DD-PBE0": 1.91, "r²SCAN": 3.43, "PBEsol": 3.54}, "principal_values_in_HSE06_MHz": [5.77, -0.22, -0.09], "axis_of_b_in_HSE06": "0.67 -0.66 0.34", "quadrupole_coupling_eQVzz/h_MHz": {"HSE06": 1.3, "DD-PBE0": 1.31, "r²SCAN": 1.17, "PBEsol": 1.08}, "η_in_HSE06": 0.4}, {"nucleus": "¹⁴N", "count": 2, "place_Å": "3.30 -4.37 -1.50", "from_the_nearest_atom_with_the_most_spin_Å": 2.75, "neighbours": "3 Si at 1.72 to 1.74 Å", "spin_on_each_atom": {"HSE06": 0.026, "DD-PBE0": 0.026, "r²SCAN": 0.027, "PBEsol": 0.026}, "spin_in_its_sphere_in_HSE06": {"s": 0.001, "p": 0.021}, "isotropic_a_MHz": {"HSE06": 2.35, "DD-PBE0": 2.4, "r²SCAN": 2.26, "PBEsol": 1.14}, "core's_part_of_a_in_HSE06_MHz": -1.51, "axial_b_MHz": {"HSE06": 1.64, "DD-PBE0": 1.63, "r²SCAN": 1.66, "PBEsol": 1.46}, "principal_values_in_HSE06_MHz": [5.62, 0.77, 0.66], "axis_of_b_in_HSE06": "0.80 -0.50 -0.32", "quadrupole_coupling_eQVzz/h_MHz": {"HSE06": -2.21, "DD-PBE0": -2.22, "r²SCAN": -2.1, "PBEsol": -2.0}, "η_in_HSE06": 0.15}], "agreement_between_methods": {"about": "Each is against HSE06. The overlap is 1 − Σ|s − s′|/Σ(|s| + |s′|) over all atoms, and is 1 where their spins are the same. The counts and the mean are over the shells above that have a principal value of 5 MHz or more in HSE06, and the mean is of the changes' sizes, in the principal value whose axis lies nearest to that of HSE06's largest. DD-PBE0 has nearly HSE06's share of exact exchange in this host, so their agreement is little test.", "DD-PBE0": {"overlap_of_the_atoms'_spins": 0.99, "shells_with_the_same_sign_of_a": "6 of 6", "same_strongest_shell": true, "mean_change_in_the_largest_principal_value_percent": 1}, "r²SCAN": {"overlap_of_the_atoms'_spins": 0.8, "shells_with_the_same_sign_of_a": "6 of 6", "same_strongest_shell": true, "mean_change_in_the_largest_principal_value_percent": 26}, "PBEsol": {"overlap_of_the_atoms'_spins": 0.65, "shells_with_the_same_sign_of_a": "6 of 6", "same_strongest_shell": true, "mean_change_in_the_largest_principal_value_percent": 37}}, "host_crystal": {"space_group": "P6_3/m", "primitive_cell_Å": ["0.0000 0.0000 -2.9061", "3.8027 -6.5865 0.0000", "-7.6055 0.0000 0.0000"], "supercell_matrix": [[0, 2, 1], [0, 1, -1], [-4, -1, 0]], "nearest_image_Å": 13.2}, "run_times": ["a rough start in PBEsol or PBEsol+U, an HSE06 relaxation, and the couplings in HSE06 and then in the three other methods, in VASP (168 atoms): 3,072 s on 16 vCPUs (AMD EPYC)."]}